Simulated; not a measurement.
{"formula": "Y2Zr3Si4", "space_group": "P2_1/c", "property": "optical response and colour of a metal", "method": {"name": "r²SCAN", "program": "dft", "known_error": "In our tests on 21 metals, its reflectance near 633 nm missed the measured one by 4 percentage points in the median, but by 19 to 28 in copper, TiN and AuAl₂, and in an earlier test by 38 in VN."}, "notes": ["The spectrum is that of independent particles, without local fields or spin–orbit coupling. The free electrons' damping isn't calculated, but taken as 0.1 eV. The transitions between bands are smeared by 0.1 eV, and their lifetimes, which would smooth peaks and dips, are left out.", "A reflectance is a flat surface's at normal incidence, and the colour is that of its mirror reflection in daylight. They and ε are means over polarisations. The film is free-standing and has that mean ε, and the sunlight is AM1.5G. The sphere is far smaller than the wavelength, and a value for a range is a mean over photon energy.", "The lowest plasmon is taken as the first energy at which ε₁ rises through zero with an ε₂ under 2, or under 5 if that zero is sharp. The strongest peak of energy loss can lie far higher. Over 8 eV ε₁ often grazes zero, so the plasmon can be many eV wide, and another zero could have counted. Its energy hasn't been tested against measurement."], "values": {"unscreened_plasma_energy_of_free_electrons_eV": 2.17, "least_unscreened_plasma_energy_over_polarisations_eV": 2.1, "polarisation_of_plasmon_and_onset": "none, as they are those of the mean ε", "lowest_plasmon_eV": 16.44, "interband_onset_eV": null, "reflectance_percent": {"450 nm": 42, "550 nm": 44, "633 nm": 46, "650 nm": 46}, "permittivity_at_633_nm": {"ε1": 5.3, "ε2": 16}, "interband_ε2": {"0.5 eV": 63, "0.75 eV": 39, "1 eV": 23, "1.25 eV": 15, "1.5 eV": 16, "2 eV": 16, "3 eV": 13, "5 eV": 10}, "colour_CIELAB": {"L*": 72, "a*": 1, "b*": 3, "C*": 3}, "sunlight_absorbed_by_an_opaque_piece_percent": 51, "daylight_through_a_10_nm_film_percent": 30, "width_of_hyperbolic_range_eV": 0.0, "absorption_of_a_small_sphere_in_water_um2_per_um3": {"400 to 700 nm": 14, "700 to 1350 nm": 6.9}, "mean_interband_ε2_from_800_to_2500_nm": 28}, "structure": {"cell": {"a": 7.324, "b": 7.332, "c": 7.116, "beta": 107.92}, "sites": [["Y", "4e", 0.3068, 0.1729, 0.4246], ["Zr", "2a", 0, 0, 0], ["Zr", "4e", 0.2473, 0.6809, 0.2503], ["Si", "4e", 0.0074, 0.1216, 0.6267], ["Si", "4e", 0.4184, 0.5317, 0.6275]], "relaxed_in": "r²SCAN", "starting_structure": "a calculated one from the Alexandria database"}, "ground_state": {"method": "r²SCAN", "program": "dft", "energy_above_hull_meV_per_atom": 0, "magnetic_order": "none"}, "notes_on_the_results": {"notes": ["The free electrons' plasma energy is 2.17 eV (2.3 along b, 2.1 at 13° from c and 2.1 at 31° from a). The mean ε₁ first rises through zero at 1.18 eV, but with an ε₂ of 16 that is too damped to count as a plasmon. The lowest zero that is sharp, or has little loss, is the plasmon at 16.44 eV.", "The mean ε₂ of the transitions between bands is already over 1 at 0.3 eV, the lowest energy that is looked at, so no onset is given. A clear window, in which it stays under 1 just above the plasmon, is looked for only where the plasmon lies under 5 eV.", "At 633 nm, depending on the polarisation, the reflectance runs from 45 to 47%, a contrast of 2 points.", "The absorption of a small sphere of it in water has no strong, clear peak between 0.5 and 5 eV, but rises to 41 μm² per μm³ by 5 eV. The sphere's plasmon needs ε₁ near −3.5 and a small ε₂.", "From 5.42 eV to 5.77 eV, ε₁ is negative for one polarisation and positive for another, and that is the widest of several such stretches. But to count as hyperbolic it has to be larger in size than ε₂ in both, and no such range is 0.05 eV wide. Within that stretch it comes nearest at 5.61 eV, where ε is −0.93 + 11i at 41° from a and 0.93 + 11i at 23° from c."]}, "run_times": {"this_property": ["r²SCAN single point with independent-particle optics (18 atoms, 168 k-points, 154 empty bands, k·p interpolation between the k-points): 15 min on 16 vCPUs (AMD EPYC)."]}}